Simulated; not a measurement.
{"formula": "CaPdAl3", "space_group": "P2_1/m", "property": "plasma frequency and Fermi velocity", "method": {"name": "r²SCAN", "program": "The DFT code and BoltzTraP2 26.3.1", "known_error": "In our tests on 28 metals, its plasma frequencies missed the measured ones by 13% in the median and were mostly too high, most of all in the magnets Fe and FeSn, at 1.7 and 2.6 times the measured."}, "notes": ["BoltzTraP2 interpolated the bands from 5820 irreducible k-points. The sums over the Fermi surface are at 300 K, without spin–orbit coupling. The plasma frequency is Drude's, unscreened. All electrons are taken to have one mean free path λ, which isn't calculated. Correlations that make electrons heavier are left out."], "structure": {"cell": {"a": 6.782, "b": 4.178, "c": 7.134, "beta": 107.17}, "sites": [["Ca", "2e", 0.1879, 0.25, 0.1746], ["Pd", "2e", 0.4639, 0.25, 0.736], ["Al", "2e", 0.0835, 0.25, 0.6384], ["Al", "2e", 0.6592, 0.25, 0.4798], ["Al", "2e", 0.6581, 0.25, 0.1008]], "relaxed_in": "r²SCAN", "starting_structure": "a calculated one from the Alexandria database"}, "values": {"plasma_frequency_eV": 4.81, "rms_fermi_velocity_1e5_m_per_s": 6.26, "resistivity_times_mean_free_path_1e-16_ohm_m2": 14.6, "lowest_plasma_frequency_eV": 3.64, "highest_plasma_frequency_eV": 5.96, "resistivity_times_mean_free_path_along_best_axis_1e-16_ohm_m2": 10.3, "resistivity_times_mean_free_path_along_worst_axis_1e-16_ohm_m2": 22.2}, "ground_state": {"method": "r²SCAN", "program": "dft", "energy_above_hull_meV_per_atom": 71, "magnetic_order": "none"}, "notes_on_the_results": {"notes": ["The plasma frequency is 5.96 eV along b, 4.54 at 18° from [101] and 3.64 at 15° from [10−1], with a root mean square of 4.81. On their own k-mesh, these sums have 0.44 states per eV and atom at the Fermi level.", "The resistivity times λ is 10.3 × 10⁻¹⁶ Ω m² along b, 15.7 at 15° from the normal to the bc plane and 22.2 at 15° from c, with a harmonic mean of 14.6."]}, "run_times": {"this_property": ["r²SCAN single point with band energies, 13 runs (10 atoms, 240 k-points): from 11 s (bands at 297 k-points) to 32 s (bands at 1,455 k-points) on 16 vCPUs (Intel Xeon), summing to 4.0 min.", "BoltzTraP2, band interpolation and Boltzmann transport, 4 runs (10 atoms, 7 bands): from 10 s (110 irreducible k-points) to 35 s (2,178 irreducible k-points) on 4 vCPUs (AMD EPYC), summing to 67 s.", "BoltzTraP2, band interpolation and Boltzmann transport (10 atoms, 7 bands, 5,820 irreducible k-points): 81 s on 32 vCPUs (Intel Xeon).", "Together these used 1.9 vCPU-hours."]}}